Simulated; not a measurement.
{"material": "amorphous Hf₅₇Ba₄₃ oxide", "family": "amorphous high-κ oxides", "design": {"base": "Hf", "second": "Ba", "second_percent": 43, "third": null, "third_percent": 0, "fourth": null, "fourth_percent": 0, "nitrogen": 0}, "nominal_atomic_percent": {"Ba": 16.73, "Hf": 22.18, "O": 61.09}, "method": "One cell of this glass, which learned potentials quenched from the melt and DFT then relaxed. One cell's values scatter about the glass's. Springs kept the hot anions from pairing. So fast a quench leaves more disorder than a real glass has, and the composition may really crystallise or unmix. VASP then calculated the cells in r²SCAN+rVV10 at one k-point, without spin. A cell counts as relaxed if no force is over 0.15 eV/Å. A learned potential proposes how the ions follow a strain or a field, and directions in which it slides are pinned. That can leave one cell's modulus a fifth too high. The moduli are Voigt's averages, an upper bound. Neighbours are counted within 1.32 times the cation's usual distance to its three nearest anions, and their means are over the cations. The mean bond length averages each kind of bond's median. The formation energy is from the elements' crystals and molecules, whose runs had their own cutoff and k-meshes, with no correction. The electrons' responses are plain r²SCAN's. The spectrum is of independent electrons on a finer mesh, with the empty bands raised by HSE06's shift. Tauc's line is fitted where α is 30,000 to 200,000 per cm, and no gap is given where it ends well below the cells' lowest transitions. The index is at 633 nm, from ε∞ in a finite field, with that spectrum's dispersion.", "check_against_measurements": {"summary": "Against measurements on dense films and bulk glasses of oxides and oxynitrides, this method's mean error, and its root-mean-square error in a change, were: density 1% low and 5% (45 cases); Young's modulus 18% low and 21% (29 cases); index 1% high and 3% (34 cases); dielectric constant κ 3% low and 37% (76 cases); Tauc gap 13% low and 23% (31 cases, and 1 with no value). Over amorphous materials of all sorts, they were 1% high and 2% for 50 bond lengths, and 1% high and 13% for 53 coordination numbers. No formation energy or thermal conductivity was compared.", "properties": {"density": {"bar": "met", "least_change_taken_as_resolved": "12%"}, "Young's modulus": {"bar": "missed, with an error in a change of 21% (23% among films), against a bar of 11% and 64% for predicting no change", "least_change_taken_as_resolved": "26%"}, "refractive index": {"bar": "missed, with an error in a change of 4.1% among films, against a bar of 3.5% and 19% for predicting no change", "least_change_taken_as_resolved": "7%"}, "dielectric constant κ": {"bar": "missed, with an error in a change of 37% (45% among films), against a bar of 15% and 90% for predicting no change", "least_change_taken_as_resolved": "57%"}, "Tauc gap": {"bar": "missed, with an error in a change of 23%, against a bar of 9% and 39% for predicting no change", "least_change_taken_as_resolved": "26%"}, "mean bond length": {"bar": "missed, with an error in a change of 2.7% among films, against a bar of 2% and 22% for predicting no change", "least_change_taken_as_resolved": "4%"}, "mean coordination number": {"bar": "missed, with an error in a change of 13% (15% among films), against a bar of 10% and 69% for predicting no change", "least_change_taken_as_resolved": "17%"}}}, "atoms_in_the_cell": {"Ba": 16, "Hf": 22, "O": 60}, "density_g_per_cm3": 7.395, "youngs_modulus_gpa": 77.288, "mean_coordination": 6.158, "mean_bond_length_angstrom": 2.369, "formation_energy_ev_per_atom": -3.534, "static_dielectric_constant": 16.27, "refractive_index": 1.951, "tauc_gap_ev": 5.205, "bulk_modulus_gpa": 72.979, "shear_modulus_gpa": 29.198, "electronic_dielectric_constant": 3.7, "hse06_gap_between_levels_at_gamma_ev": 4.678, "failures": [], "structure_from_the_learned_potential": {"cubic_cell_side_angstrom": 11.69, "positions_angstrom": {"Ba": [[1.525, 9.841, 8.979], [7.901, 6.107, 10.997], [5.414, 6.929, 3.055], [0.583, 0.231, 1.884], [5.861, 10.663, 3.843], [7.24, 3.776, 2.782], [5.888, 1.931, 5.799], [8.814, 2.689, 7.99], [7.82, 2.044, 11.359], [2.411, 2.57, 4.011], [7.85, 9.898, 11.249], [1.733, 5.974, 9.083], [3.871, 9.384, 0.189], [9.282, 7.017, 7.599], [1.04, 1.863, 7.689], [9.531, 7.827, 3.518]], "Hf": [[10.748, 0.225, 10.526], [8.632, 0.121, 2.434], [9.442, 10.915, 7.697], [2.034, 8.761, 3.125], [5.427, 4.192, 8.504], [10.795, 4.182, 10.598], [4.633, 1.28, 1.509], [9.885, 1.804, 4.649], [4.781, 4.441, 11.592], [1.878, 2.708, 11.418], [10.571, 3.801, 2.088], [3.764, 8.899, 6.119], [0.625, 7.987, 6.147], [4.39, 0.954, 9.63], [11.648, 10.948, 5.281], [4.929, 7.393, 9.332], [6.366, 10.318, 7.762], [6.296, 5.818, 6.094], [11.226, 7.95, 0.158], [3.004, 5.724, 5.553], [11.227, 4.773, 4.856], [2.072, 5.828, 2.109]], "O": [[4.401, 0.174, 11.553], [1.795, 7.137, 4.496], [8.125, 9.348, 8.173], [2.376, 10.304, 1.987], [10.256, 0.65, 6.303], [4.969, 8.723, 7.834], [10.631, 9.616, 6.5], [2.693, 1.922, 1.489], [5.827, 11.194, 9.391], [4.7, 7.054, 5.56], [5.902, 4.673, 4.547], [6.892, 4.042, 7.074], [6.263, 6.218, 8.224], [9.4, 2.178, 2.344], [4.304, 5.458, 9.822], [5.939, 5.6, 0.974], [7.699, 6.943, 5.391], [6.413, 3.963, 10.291], [3.818, 9.136, 4.125], [0.253, 3.471, 0.667], [2.802, 4.707, 0.593], [0.451, 5.035, 2.954], [0.916, 0.961, 11.073], [1.244, 0.702, 5.313], [2.512, 7.25, 6.895], [5.532, 2.918, 1.028], [10.873, 6.634, 5.511], [4.108, 4.657, 6.944], [9.381, 7.906, 0.678], [0.936, 3.623, 9.794], [11.276, 11.513, 8.607], [3.133, 8.022, 9.962], [5.332, 2.169, 8.315], [4.651, 1.193, 3.493], [9.663, 11.69, 0.665], [0.686, 7.633, 1.755], [3.234, 7.485, 1.95], [0.293, 9.35, 4.079], [10.212, 2.211, 10.248], [2.857, 0.375, 8.688], [11.398, 9.786, 11.017], [11.43, 6.222, 10.904], [10.427, 11.67, 3.757], [10.055, 3.46, 5.888], [1.841, 9.696, 6.278], [6.039, 8.113, 10.734], [8.117, 9.953, 2.803], [11.452, 2.764, 3.751], [9.609, 4.959, 3.431], [3.269, 5.143, 3.568], [7.662, 0.013, 7.013], [9.372, 4.27, 0.463], [5.07, 10.578, 6.192], [9.573, 4.82, 9.192], [1.354, 4.502, 5.801], [8.919, 11.59, 9.598], [7.975, 1.287, 4.235], [3.727, 2.748, 10.524], [6.8, 0.469, 1.582], [0.115, 7.673, 8.001]]}}, "structure_relaxed_by_dft": {"cubic_cell_side_angstrom": 11.673, "positions_angstrom": {"Ba": [[1.553, 9.833, 8.978], [7.892, 6.094, 10.964], [5.401, 6.923, 3.052], [0.593, 0.264, 1.905], [5.84, 10.64, 3.823], [7.226, 3.759, 2.786], [5.873, 1.908, 5.783], [8.783, 2.662, 7.98], [7.81, 2.03, 11.331], [2.43, 2.585, 4.011], [7.84, 9.899, 11.248], [1.74, 5.963, 9.083], [3.937, 9.362, 0.233], [9.27, 6.983, 7.587], [0.993, 1.893, 7.677], [9.537, 7.831, 3.509]], "Hf": [[10.742, 0.209, 10.511], [8.624, 0.118, 2.437], [9.43, 10.878, 7.687], [2.018, 8.742, 3.114], [5.428, 4.189, 8.481], [10.776, 4.163, 10.584], [4.637, 1.271, 1.507], [9.879, 1.78, 4.633], [4.785, 4.437, 11.567], [1.885, 2.719, 11.401], [10.558, 3.799, 2.087], [3.743, 8.903, 6.111], [0.606, 7.977, 6.15], [4.389, 0.958, 9.609], [11.651, 10.922, 5.299], [4.92, 7.386, 9.316], [6.358, 10.293, 7.75], [6.287, 5.82, 6.08], [11.215, 7.937, 0.15], [2.995, 5.728, 5.545], [11.209, 4.753, 4.854], [2.057, 5.816, 2.093]], "O": [[4.379, 0.177, 11.53], [1.787, 7.14, 4.499], [8.11, 9.318, 8.159], [2.364, 10.288, 1.971], [10.25, 0.625, 6.298], [4.928, 8.731, 7.833], [10.608, 9.574, 6.488], [2.698, 1.934, 1.488], [5.82, 11.167, 9.387], [4.688, 7.054, 5.564], [5.865, 4.676, 4.534], [6.89, 4.049, 7.05], [6.257, 6.22, 8.2], [9.396, 2.165, 2.36], [4.303, 5.457, 9.797], [5.943, 5.595, 0.975], [7.681, 6.951, 5.358], [6.41, 3.966, 10.277], [3.797, 9.122, 4.118], [0.27, 3.495, 0.668], [2.803, 4.705, 0.576], [0.453, 5.017, 2.966], [0.911, 0.969, 11.065], [1.229, 0.73, 5.285], [2.495, 7.26, 6.888], [5.522, 2.916, 1.023], [10.859, 6.612, 5.513], [4.099, 4.652, 6.935], [9.368, 7.889, 0.67], [0.939, 3.623, 9.775], [11.271, 11.472, 8.592], [3.14, 8.021, 9.993], [5.374, 2.159, 8.31], [4.651, 1.19, 3.49], [9.654, 0.01, 0.667], [0.666, 7.606, 1.764], [3.212, 7.469, 1.943], [0.281, 9.339, 4.065], [10.202, 2.203, 10.216], [2.851, 0.402, 8.651], [11.368, 9.774, 10.992], [11.417, 6.21, 10.886], [10.408, 11.631, 3.749], [10.052, 3.431, 5.89], [1.806, 9.712, 6.265], [6.045, 8.092, 10.71], [8.088, 9.927, 2.774], [11.44, 2.759, 3.745], [9.593, 4.958, 3.433], [3.253, 5.151, 3.561], [7.651, 0.006, 7.008], [9.355, 4.252, 0.462], [5.064, 10.564, 6.173], [9.556, 4.804, 9.172], [1.354, 4.495, 5.808], [8.91, 11.569, 9.584], [7.958, 1.264, 4.226], [3.736, 2.753, 10.497], [6.775, 0.459, 1.572], [0.104, 7.659, 8.009]]}}, "run_times": ["melt and quench on the learned potential PET-MAD-S 1.6 (with VASP's single points, to correct its pressure), 6 runs (98 to 100 atoms): 6,244 to 13,616 s each on 4 vCPUs (AMD EPYC, Intel Xeon).", "r²SCAN+rVV10 relaxation in VASP, 6 runs (98 to 100 atoms): 515 to 1,794 s each on 16 vCPUs (AMD EPYC).", "r²SCAN response to a field in VASP, 4 runs (98 to 100 atoms): 1,176 to 2,937 s each on 16 vCPUs (AMD EPYC, Intel Xeon).", "r²SCAN+rVV10 force constants in VASP, 4 runs (98 to 100 atoms): 730 to 902 s each on 16 vCPUs (AMD EPYC, Intel Xeon).", "r²SCAN+rVV10 elastic constants in VASP, 5 runs (98 to 100 atoms): 1,312 to 3,896 s each on 16 vCPUs (AMD EPYC, Intel Xeon).", "HSE06 levels in VASP, 4 runs (98 to 100 atoms): 269 to 463 s each on 16 vCPUs (AMD EPYC, Intel Xeon).", "r²SCAN optical spectrum in VASP, 4 runs (98 to 100 atoms): 933 to 1,722 s each on 16 vCPUs (AMD EPYC).", "r²SCAN+rVV10 elastic constants in VASP, with no result: 2,004 s on 16 vCPUs (AMD EPYC)."]}